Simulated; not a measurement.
{"formula": "C7H7ClN4", "space_group": "P2_1/c", "property": "effective masses", "method": {"name": "r²SCAN+rVV10 without spin–orbit coupling or phonons, as the bare bands' conductivity masses, averaged over each edge's carriers at 300 K", "program": "The DFT code and BoltzTraP2 26.3.1"}, "notes": ["A carrier's mass is the harmonic mean over directions.", "The distance to the next band is the least at one k-point, among the states within 0.1 eV of the edge.", "Values are capped at 50 mₑ. A heavier mass is only rough, and the interpolation's noise can make it far too light.", "Coordinates of k are in the reciprocal axes of the conventional cell.", "The remaining notes are on the crystal's structure and ground state.", "In a crystal of molecules, the gap in r²SCAN+rVV10 was typically 35 to 45% narrower than by G₀W₀ in our tests."], "values": {"electron_mass_mₑ": 7.6, "electron_masses_by_direction_mₑ": {"at 5° from [10−1]": 4.9, "at 13° from [101]": 10, "along b": 11}, "electron_density_of_states_mass_mₑ": 8.8, "effective_density_of_conduction_states_at_300_K_per_cm3": 6.6e+20, "conduction_bottom_at": "Γ", "distance_to_the_next_conduction_band_eV": 0.0, "hole_mass_mₑ": 7.9, "hole_masses_by_direction_mₑ": {"at 2° from the normal to the ab plane": 3.2, "at 2° from a": 16, "along b": "over 50"}, "hole_density_of_states_mass_mₑ": 8.5, "effective_density_of_valence_states_at_300_K_per_cm3": 6.2e+20, "valence_top_at": "zone-boundary point k = (0.5, 0, 0)", "distance_to_the_next_valence_band_eV": 0.0}, "structure": {"cell": {"a": 7.69, "b": 15.72, "c": 6.699, "beta": 91.4}, "sites": [["C", "4e", 0.006, 0.1531, 0.1519], ["C", "4e", 0.181, 0.6639, 0.3438], ["C", "4e", 0.1965, 0.5095, 0.2579], ["C", "4e", 0.2985, 0.1324, 0.6546], ["C", "4e", 0.4028, 0.19, 0.7773], ["C", "4e", 0.4475, 0.5772, 0.2948], ["C", "4e", 0.4833, 0.0038, 0.7394], ["H", "4e", 0.0594, 0.0066, 0.7471], ["H", "4e", 0.159, 0.1472, 0.665], ["H", "4e", 0.2136, 0.7091, 0.2269], ["H", "4e", 0.2268, 0.6885, 0.4883], ["H", "4e", 0.336, 0.1398, 0.4993], ["H", "4e", 0.3945, 0.5367, 0.7833], ["H", "4e", 0.4677, 0.1298, 0.1711], ["N", "4e", 0.1546, 0.1444, 0.1477], ["N", "4e", 0.2694, 0.5836, 0.306], ["N", "4e", 0.325, 0.0446, 0.7184], ["N", "4e", 0.4875, 0.2352, 0.8738], ["Cl", "4e", 0.1409, 0.6205, 0.8394]], "relaxed_in": "r²SCAN+rVV10", "starting_structure": "a measured one from the Crystallography Open Database"}, "ground_state": {"method": "r²SCAN+rVV10", "program": "dft", "energy_above_hull_meV_per_atom": 325, "magnetic_order": "none"}, "notes_on_the_results": {"notes": ["Holes, whose edge lies at the zone-boundary point k = (0.5, 0, 0): 3.20 mₑ at 2° from the normal to the ab plane, 16.3 at 2° from a and 140 along b, with a harmonic mean of 7.87. Their density-of-states mass, with all bands and valleys, is 8.45 mₑ. At the edge's own wavevector, the next band lies 0.01 eV lower. Among the states within 0.1 eV of the edge, that vertical distance falls to zero.", "The remaining notes are on the crystal's structure and ground state.", "Its volume ends 5% smaller than in the measured structure from which it began. The calculation leaves out thermal and zero-point expansion."], "on_the_method": {"known_error": "We have no test on crystals of molecules or on bands as narrow as its electrons' and holes', whose masses depend strongly on the functional, and whose real carriers often hop as small polarons."}}, "run_times": {"this_property": ["r²SCAN+rVV10 single point with band energies, 6 runs (76 atoms, 12 k-points): from 8 s (bands at 1 k-point) to 2.0 min (bands at 320 k-points) on 16 vCPUs, summing to 6.5 min.", "BoltzTraP2, band interpolation and Boltzmann transport (76 atoms, 19 bands, 274 irreducible k-points): 4 s on 4 vCPUs (Intel Xeon).", "Together these used 1.7 vCPU-hours."]}}